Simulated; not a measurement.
{"formula": "CePt2In2", "space_group": "P2_1/m", "property": "relaxed structure and formation energy", "method": {"name": "r²SCAN", "program": "our DFT code", "known_error": "On alloys and other crystals with few anions or none in our tests, it missed measured formation enthalpies by 0.05 eV per atom and volumes by 1.5% on average. Its competing phases and elements may have used any of our builds. Put on one zero, their energies agreed within 0.13 meV per atom in nine of ten, but about one magnetic run in fifty ended in another state."}, "notes": ["A learned potential took the relaxation's first steps, and DFT finished it. No distortion of lower symmetry was looked for, except any that an order of spins or orbitals brings, so the crystal may be unstable against one.", "The values with spin–orbit coupling rest on a further run, with no atom moved and the spins started along c. All the others leave it out. In our tests on six compounds, our DFT code and VASP differed by 0.01 eV per atom on average in the coupling's effect on the formation energy.", "The hull is built from a list of measured and predicted phases of these elements, in the same method. Most of those were relaxed by a learned potential and then loosely by DFT, which in a few left the potential's cell as it was.", "In our tests the cohesive energies of 22 transition metals missed by 0.4 eV per atom on average, and a compound carries its elements' errors in proportion.", "The states at the Fermi level are averaged over about 0.1 eV.", "A label such as Ce1 counts that element's sites, in the structure's order.", "The formation energy is relative to fcc Ce, fcc Pt and tetragonal In.", "Our list of phases has no other structure of this formula, so none was compared.", "r²SCAN leaves the 4f electron of trivalent Ce at the Fermi level, which can make an insulator a metal. A partly filled 4f shell has several states in r²SCAN, and a calculation can end in one that is up to 0.1 eV per atom above the lowest.", "r²SCAN can give a metal moments that are too large, or that the real one lacks, and can choose the wrong order.", "The moment on Ce is the spin alone, without the orbital moment, which opposes the spin and is usually larger."], "caution": "Some of these results are doubtful; see the notes after them.", "values": {"formation_energy_eV_per_atom": -0.91, "energy_above_hull_meV_per_atom": 0, "cohesive_energy_eV_per_atom": 4.94, "band_gap_eV": 0.0, "states_at_fermi_level_per_eV_per_atom": 0.66, "unenhanced_sommerfeld_coefficient_mJ_per_K2_per_mol_of_atoms": 1.56, "density_g_per_cm3": 11.95, "volume_Å3_per_atom": 21.12, "magnetic_order": "antiferromagnetic", "kind_of_order_is_decided_in_this_method": false, "net_moment_μB_per_formula_unit": 0.0, "formation_energy_with_spin_orbit_eV_per_atom": -0.886, "band_gap_with_spin_orbit_eV": 0.0, "states_at_fermi_level_with_spin_orbit_per_eV_per_atom": 0.74, "dimensions_of_bonding": 3, "is_polar": false, "nearest_neighbours_Å": {"Pt–In": 2.72, "Ce–Pt": 2.87}, "neighbours": {"Ce1": "7 Pt at 2.97 to 3.21 Å and 8 In at 3.36 to 3.70 Å", "Ce2": "5 Pt (1 at 2.87, 2 at 3.22 and 2 at 3.24 Å) and 9 In at 3.31 to 3.54 Å", "Pt1": "3 In (2 at 2.76 and 1 at 2.82 Å), 4 Pt (1 at 2.86, 2 at 2.96 and 1 at 3.00 Å) and 3 Ce (2 at 2.97 and 1 at 3.10 Å)", "Pt2": "5 In (1 at 2.87, 2 at 2.88 and 2 at 2.93 Å), 3 Ce (1 at 2.87 and 2 at 3.18 Å) and 2 Pt at 3.00 and 3.04 Å", "Pt3": "6 In at 2.79 to 2.93 Å, 2 Pt at 2.86 and 3.04 Å and 2 Ce at 3.22 Å", "Pt4": "5 In at 2.72 to 2.80 Å and 4 Ce (2 at 3.21 and 2 at 3.24 Å)", "In1": "4 Pt (2 at 2.77, 1 at 2.79 and 1 at 2.80 Å), 4 In (2 at 3.14 and 2 at 3.29 Å) and 4 Ce (2 at 3.31, 1 at 3.38 and 1 at 3.41 Å)", "In2": "5 Pt (2 at 2.79, 1 at 2.83 and 2 at 2.93 Å), 4 In (1 at 3.17, 1 at 3.26 and 2 at 3.49 Å) and 4 Ce (2 at 3.39, 1 at 3.54 and 1 at 3.70 Å)", "In3": "6 Pt at 2.76 to 2.93 Å, 3 In (2 at 3.14 and 1 at 3.17 Å) and 2 Ce at 3.39 and 3.45 Å", "In4": "4 Pt (1 at 2.72, 1 at 2.87 and 2 at 2.88 Å), 3 In (2 at 3.13 and 1 at 3.26 Å) and 5 Ce (1 at 3.36, 2 at 3.43 and 2 at 3.47 Å) [distorted cuboctahedron]"}, "lowest_mixture_of_other_formulas": [{"formula": "CePt2In", "space_group": "P6_3/mmc", "share_of_atoms": 0.4, "formation_energy_eV_per_atom": -1.0, "structure_is_by_analogy": true}, {"formula": "PtIn2", "space_group": "Fm-3m", "share_of_atoms": 0.3, "formation_energy_eV_per_atom": -0.608, "structure_is_from": "the Materials Project"}, {"formula": "CePtIn", "space_group": "P-62m", "share_of_atoms": 0.3, "formation_energy_eV_per_atom": -1.064, "structure_is_from": "the Materials Project"}], "energy_above_that_mixture_meV_per_atom": -9}, "structure": {"cell": {"a": 10.266, "b": 4.48, "c": 10.315, "beta": 117.06}, "sites": [["Ce", "2e", 0.0454, 0.25, 0.2912], ["Ce", "2e", 0.4017, 0.25, 0.2101], ["Pt", "2e", 0.0703, 0.25, 0.6019], ["Pt", "2e", 0.1607, 0.25, 0.9228], ["Pt", "2e", 0.3767, 0.25, 0.7963], ["Pt", "2e", 0.7071, 0.25, 0.6335], ["In", "2e", 0.4062, 0.25, 0.5394], ["In", "2e", 0.6454, 0.25, 0.0539], ["In", "2e", 0.772, 0.25, 0.3977], ["In", "2e", 0.8828, 0.25, 0.9255]], "relaxed_in": "r²SCAN", "before_relaxation": {"source": "a calculated one from the Materials Project", "space_group": "P2_1/m", "cell": {"a": 10.279, "b": 4.499, "c": 10.312, "beta": 117.34}, "sites": [["Ce", "2e", 0.0461, 0.25, 0.2923], ["Ce", "2e", 0.4021, 0.25, 0.2093], ["Pt", "2e", 0.072, 0.25, 0.6023], ["Pt", "2e", 0.159, 0.25, 0.922], ["Pt", "2e", 0.3776, 0.25, 0.7963], ["Pt", "2e", 0.7067, 0.25, 0.633], ["In", "2e", 0.4061, 0.25, 0.5387], ["In", "2e", 0.6469, 0.25, 0.0554], ["In", "2e", 0.7721, 0.25, 0.3988], ["In", "2e", 0.8825, 0.25, 0.9256]]}}, "notes_on_the_results": {"notes": ["The relaxed crystal is itself among the listed phases, one from the Materials Project, and the Materials Project or the COD lists a sample in its space group.", "The magnetic order is undecided, since the lowest states are too close to rank with confidence."]}, "run_times": {"relaxation_and_ground_state": ["Our DFT code, r²SCAN single point (20 atoms, 32 k-points, spin-polarised): 6.2 min on 16 vCPUs (AMD EPYC).", "Our DFT code, r²SCAN relaxation, 6 runs (spin-polarised): from 92 s (20 atoms, 120 k-points, 6 steps) to 10 min (40 atoms, 120 k-points, 5 steps) on 16 vCPUs (AMD EPYC), summing to 23 min.", "Our DFT code, r²SCAN single point, 32 runs: from 13 s (20 atoms, 120 k-points, light settings) to 3.2 min (40 atoms, 120 k-points, spin-polarised) on 16 vCPUs (AMD EPYC), summing to 38 min.", "Our DFT code, r²SCAN single point with band energies (40 atoms, 120 k-points, bands at 189 k-points, spin-polarised): 8.3 min on 16 vCPUs (AMD EPYC).", "Our DFT code, r²SCAN single point with density of states (40 atoms, 36 k-points, 288-point k-mesh for the density of states, spin-polarised): 3.7 min on 16 vCPUs (AMD EPYC).", "Our DFT code, r²SCAN+SOC single point with density of states (40 atoms, 36 k-points, 288-point k-mesh for the density of states): 15 min on 16 vCPUs (AMD EPYC).", "Together these used 25 vCPU-hours."]}}